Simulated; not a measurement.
{"material": "amorphous Sc₀.₉Mg₀.₁O₁.₄₅ on GaN", "family": "amorphous insulators on GaN and silicon carbide", "design": {"channel": "GaN", "host": "Sc", "guest": "Mg", "share": 0.1, "nitrogen": 0}, "what": "one cell of amorphous Sc₀.₉Mg₀.₁O₁.₄₅", "formula": "Mg4Sc40O64", "method": "Quenched from the melt with the learned potential PET-MAD, which also gave the vibrations, and relaxed with its cell in r²SCAN (our DFT code). The gap with vibrations is from one snapshot, so its difference from the gap at rest is noisy. A gap is at Γ. It passes over one filled level for every 20 anions, and up to as many empty ones that are spread over fewer than ten atoms. Our DFT code is version 0.2.0, and VASP is version 6.6.1, in our patched build r10. PET-MAD gives forces in two ways, as the gradient of its energy and by a quicker direct prediction, which needn't agree with it. This cell was quenched with the gradient, and the glasses in the method's own check against measurements with the direct forces. The optical permittivity is from r²SCAN in VASP.", "check_against_measurements": {"summary": "Barriers for holes were compared with 18 photoemission values from three groups, mostly of simple oxides on GaN. A change of insulator within one group's values was 0.63 eV off, against 1.03 eV for predicting no change, but among the metal oxides alone it was hardly better than predicting no change. Barriers for electrons failed the same check (1.6 eV off, no better than no change), and oxynitrides, the interface's own dipole and the other properties are unchecked.", "properties": {"barrier for holes": {"bar": "missed, with an error in a change of 0.63 eV, where 0.5 was allowed and predicting no change gives 1.03", "least_change_taken_as_resolved": "0.65 eV"}}, "failed": {"barrier for electrons": "an error in a change of 1.63 eV, against a bar of 0.50 and 1.60 for predicting no change"}}, "known_limit": "Against 12 measured cases on GaN and SiC, ten of this method's conduction edges were within about 0.8 eV, as often high as low. MgO's was about 3 eV too low, and that of an oxide of Al and Ti 1.5 eV too high. So a change in the barrier for electrons between insulators was no better than predicting none.", "caveats": ["By our own rule, a cell is partly crystallised if its cations' strongest Bragg peak is over half a perfect crystal's. Glassy ones have 0.15 to 0.4 of it, and some lie between.", "The hybrid's gaps of these glasses can miss those of real films by about 2 eV either way. Silica's is 9.9 eV against a measured 8.9 (Afanas'ev and Stesmans, 2000), and MgO's barriers on GaN are 2.3 eV for holes and 0.1 for electrons, against a measured 1.2 and 2.8 (Supardan and colleagues, 2019)."], "quench_ps": 13.8, "partly_crystallised": false, "density_g_cm3": 3.563, "optical_permittivity_zz": 3.978, "gap_ev": {"r2scan": 4.261, "hse06": 5.474, "dielectric_dependent_pbe0": 6.25, "dielectric_dependent_pbe0_with_vibrations": 6.062}, "cations": {"Mg": {"anions_around": 4.75, "median_bond_angstrom": 2.028}, "Sc": {"anions_around": 5.75, "median_bond_angstrom": 2.104}}, "largest_force_left_ev_angstrom": 0.013, "structure_from_learned_potential": {"lattice_angstrom": [[11.111, 0.0, 0.0], [0.0, 11.111, 0.0], [0.0, 0.0, 11.111]], "sites_fractional": [["Sc", 0.4916, 0.4655, 0.4445], ["O", 0.6446, 0.9668, 0.1366], ["O", 0.9046, 0.9342, 0.1804], ["Sc", 0.6614, 0.6193, 0.275], ["Sc", 0.9787, 0.7851, 0.2454], ["Sc", 0.4569, 0.1087, 0.8078], ["O", 0.9957, 0.7793, 0.7973], ["Sc", 0.4036, 0.7282, 0.2941], ["Sc", 0.5621, 0.2479, 0.2768], ["O", 0.1648, 0.8424, 0.2492], ["Sc", 0.7979, 0.4592, 0.8146], ["O", 0.1124, 0.8898, 0.5951], ["Sc", 0.0186, 0.306, 0.87], ["Sc", 0.1446, 0.0724, 0.562], ["Sc", 0.6268, 0.7038, 0.551], ["Sc", 0.6798, 0.9762, 0.7714], ["Sc", 0.8058, 0.7327, 0.7613], ["Sc", 0.6042, 0.9428, 0.3172], ["Sc", 0.8965, 0.8947, 0.5319], ["O", 0.6061, 0.7278, 0.1203], ["O", 0.9968, 0.7581, 0.4251], ["O", 0.1156, 0.3301, 0.7241], ["O", 0.9825, 0.0464, 0.4912], ["Sc", 0.4655, 0.3168, 0.9742], ["O", 0.0997, 0.2022, 0.9858], ["O", 0.1818, 0.3793, 0.2587], ["Mg", 0.4579, 0.833, 0.7817], ["O", 0.5414, 0.9627, 0.8991], ["O", 0.3195, 0.408, 0.0467], ["O", 0.7627, 0.9606, 0.4178], ["O", 0.4067, 0.3409, 0.3044], ["O", 0.8421, 0.9406, 0.701], ["O", 0.6682, 0.3923, 0.6997], ["O", 0.3132, 0.6535, 0.1274], ["Sc", 0.194, 0.8537, 0.7479], ["O", 0.5077, 0.4901, 0.9326], ["O", 0.6707, 0.6001, 0.7888], ["O", 0.8199, 0.2383, 0.528], ["O", 0.9734, 0.1875, 0.2681], ["Sc", 0.4859, 0.8689, 0.0513], ["O", 0.6227, 0.8178, 0.7045], ["Sc", 0.7723, 0.8386, 0.0856], ["O", 0.2404, 0.9973, 0.4228], ["Sc", 0.1803, 0.7874, 0.0601], ["Sc", 0.8532, 0.1179, 0.3883], ["O", 0.4676, 0.7251, 0.9237], ["O", 0.5767, 0.7676, 0.3864], ["Sc", 0.6306, 0.6224, 0.9681], ["O", 0.3181, 0.4302, 0.5226], ["Mg", 0.2153, 0.2713, 0.1012], ["O", 0.8102, 0.7286, 0.573], ["O", 0.4905, 0.5823, 0.5925], ["Mg", 0.9755, 0.3152, 0.5961], ["O", 0.4446, 0.3023, 0.7797], ["O", 0.5762, 0.0865, 0.6536], ["Sc", 0.3012, 0.6145, 0.6016], ["O", 0.5772, 0.3084, 0.4723], ["O", 0.0742, 0.9441, 0.9976], ["O", 0.6736, 0.5512, 0.4512], ["O", 0.753, 0.4706, 0.9984], ["O", 0.3279, 0.9786, 0.7948], ["O", 0.5927, 0.2471, 0.091], ["Sc", 0.0002, 0.0905, 0.1199], ["O", 0.0997, 0.2636, 0.4749], ["O", 0.9271, 0.4479, 0.4618], ["O", 0.8223, 0.6896, 0.2106], ["O", 0.192, 0.116, 0.1722], ["O", 0.1032, 0.0391, 0.7756], ["Sc", 0.0653, 0.6088, 0.8], ["Sc", 0.0158, 0.3519, 0.318], ["Sc", 0.2884, 0.3414, 0.6868], ["Sc", 0.2646, 0.2902, 0.4176], ["O", 0.7426, 0.2344, 0.2976], ["O", 0.3327, 0.7723, 0.6729], ["Sc", 0.5225, 0.4845, 0.7475], ["Sc", 0.3445, 0.5909, 0.942], ["O", 0.8498, 0.1885, 0.0471], ["Sc", 0.2178, 0.0526, 0.9401], ["O", 0.6699, 0.4379, 0.2536], ["Sc", 0.9625, 0.9504, 0.8474], ["O", 0.2032, 0.7029, 0.893], ["O", 0.1164, 0.6167, 0.6238], ["O", 0.0377, 0.6865, 0.1059], ["Sc", 0.9062, 0.5725, 0.0674], ["Sc", 0.6975, 0.101, 0.0123], ["O", 0.4712, 0.565, 0.2911], ["Sc", 0.1729, 0.8255, 0.441], ["O", 0.9214, 0.4331, 0.1842], ["O", 0.9004, 0.5711, 0.7156], ["Sc", 0.9521, 0.6112, 0.5392], ["O", 0.5131, 0.0929, 0.3553], ["O", 0.3086, 0.9209, 0.0469], ["O", 0.9909, 0.4811, 0.9178], ["O", 0.6566, 0.1612, 0.8482], ["Sc", 0.7127, 0.2284, 0.6809], ["O", 0.2932, 0.6928, 0.4281], ["O", 0.7935, 0.9574, 0.9338], ["O", 0.3234, 0.5134, 0.7651], ["Sc", 0.7748, 0.3376, 0.134], ["Sc", 0.2788, 0.9867, 0.2431], ["Mg", 0.4868, 0.1504, 0.5192], ["O", 0.3617, 0.17, 0.9586], ["O", 0.8746, 0.2955, 0.7614], ["O", 0.4386, 0.8923, 0.2355], ["Sc", 0.3241, 0.4833, 0.2081], ["O", 0.8005, 0.707, 0.9564], ["O", 0.3175, 0.1909, 0.5709], ["Sc", 0.7459, 0.3813, 0.4251]]}, "structure_after_r2scan": {"lattice_angstrom": [[11.169, -0.16, -0.058], [-0.16, 11.183, 0.078], [-0.058, 0.078, 10.895]], "sites_fractional": [["Sc", 0.4931, 0.4591, 0.4452], ["O", 0.6467, 0.9692, 0.1362], ["O", 0.9085, 0.9389, 0.1798], ["Sc", 0.6616, 0.619, 0.2744], ["Sc", 0.9833, 0.7899, 0.2427], ["Sc", 0.459, 0.1071, 0.8069], ["O", 0.0004, 0.7753, 0.8018], ["Sc", 0.4075, 0.7234, 0.295], ["Sc", 0.5613, 0.2475, 0.2754], ["O", 0.1697, 0.8435, 0.2517], ["Sc", 0.7956, 0.4609, 0.8132], ["O", 0.1029, 0.8858, 0.5962], ["Sc", 0.0034, 0.3026, 0.8853], ["Sc", 0.1447, 0.067, 0.5709], ["Sc", 0.6295, 0.7003, 0.5532], ["Sc", 0.6807, 0.9748, 0.767], ["Sc", 0.8121, 0.7341, 0.7597], ["Sc", 0.6037, 0.9432, 0.3191], ["Sc", 0.902, 0.8935, 0.5303], ["O", 0.6071, 0.7298, 0.1185], ["O", 0.9992, 0.7592, 0.4236], ["O", 0.1095, 0.3318, 0.7386], ["O", 0.9823, 0.0521, 0.4966], ["Sc", 0.4662, 0.3188, 0.9726], ["O", 0.1039, 0.1966, 0.988], ["O", 0.1811, 0.379, 0.257], ["Mg", 0.4546, 0.8343, 0.772], ["O", 0.5415, 0.9604, 0.8933], ["O", 0.3227, 0.4084, 0.0452], ["O", 0.7637, 0.9626, 0.4172], ["O", 0.4057, 0.3364, 0.3026], ["O", 0.8432, 0.928, 0.7037], ["O", 0.6656, 0.3967, 0.6961], ["O", 0.3163, 0.6535, 0.1272], ["Sc", 0.1918, 0.8454, 0.7487], ["O", 0.5085, 0.4932, 0.9312], ["O", 0.6708, 0.6044, 0.7806], ["O", 0.8184, 0.239, 0.5299], ["O", 0.9721, 0.1927, 0.2686], ["Sc", 0.4866, 0.8684, 0.0487], ["O", 0.6181, 0.8207, 0.6972], ["Sc", 0.772, 0.8443, 0.0872], ["O", 0.2471, 0.9909, 0.432], ["Sc", 0.1866, 0.7857, 0.0624], ["Sc", 0.8522, 0.1212, 0.392], ["O", 0.4672, 0.726, 0.9184], ["O", 0.5806, 0.7646, 0.385], ["Sc", 0.6301, 0.6284, 0.9621], ["O", 0.318, 0.4256, 0.522], ["Mg", 0.2246, 0.266, 0.1006], ["O", 0.8122, 0.7287, 0.569], ["O", 0.4875, 0.5822, 0.5885], ["Mg", 0.9746, 0.3148, 0.603], ["O", 0.445, 0.3024, 0.7784], ["O", 0.5706, 0.084, 0.6508], ["Sc", 0.2994, 0.6085, 0.5968], ["O", 0.5774, 0.3026, 0.4747], ["O", 0.0806, 0.9395, 0.999], ["O", 0.6741, 0.5477, 0.4536], ["O", 0.7489, 0.4793, 0.9982], ["O", 0.3256, 0.977, 0.7905], ["O", 0.5963, 0.2481, 0.0867], ["Sc", 0.0081, 0.0944, 0.126], ["O", 0.0974, 0.2709, 0.4795], ["O", 0.926, 0.4488, 0.464], ["O", 0.8238, 0.6939, 0.21], ["O", 0.1951, 0.1179, 0.1883], ["O", 0.1031, 0.0388, 0.7729], ["Sc", 0.0647, 0.6032, 0.8022], ["Sc", 0.0163, 0.3564, 0.3208], ["Sc", 0.281, 0.339, 0.691], ["Sc", 0.2601, 0.2863, 0.416], ["O", 0.7419, 0.2358, 0.2957], ["O", 0.325, 0.773, 0.6617], ["Sc", 0.5214, 0.4842, 0.7445], ["Sc", 0.3459, 0.5894, 0.9399], ["O", 0.8582, 0.2043, 0.0366], ["Sc", 0.2187, 0.0504, 0.9358], ["O", 0.666, 0.437, 0.2537], ["Sc", 0.9652, 0.9457, 0.8504], ["O", 0.2056, 0.6995, 0.8916], ["O", 0.116, 0.6154, 0.6226], ["O", 0.0401, 0.6883, 0.1063], ["Sc", 0.9034, 0.5786, 0.0702], ["Sc", 0.7059, 0.1068, 0.011], ["O", 0.4732, 0.5616, 0.2916], ["Sc", 0.1786, 0.8203, 0.4473], ["O", 0.9164, 0.44, 0.1898], ["O", 0.9005, 0.5736, 0.7159], ["Sc", 0.9508, 0.6119, 0.5368], ["O", 0.5062, 0.0901, 0.3505], ["O", 0.3124, 0.9236, 0.0467], ["O", 0.9841, 0.48, 0.9227], ["O", 0.6555, 0.1601, 0.8452], ["Sc", 0.7031, 0.2335, 0.6759], ["O", 0.2894, 0.6838, 0.4217], ["O", 0.7975, 0.9666, 0.9349], ["O", 0.323, 0.5102, 0.7642], ["Sc", 0.7729, 0.343, 0.1323], ["Sc", 0.288, 0.9872, 0.2497], ["Mg", 0.476, 0.1451, 0.5167], ["O", 0.3612, 0.1703, 0.9609], ["O", 0.8668, 0.2988, 0.7632], ["O", 0.4411, 0.888, 0.2365], ["Sc", 0.3238, 0.4826, 0.2087], ["O", 0.7995, 0.7166, 0.9543], ["O", 0.3111, 0.1886, 0.5746], ["Sc", 0.7463, 0.3827, 0.4251]]}, "run_times": ["r²SCAN and HSE06 on the channel's crystal in our DFT code (4 atoms): 11 s on 16 vCPUs (Intel Xeon).", "melt and quench of the insulator on the channel with PET-MAD, 10 runs (292 atoms): 601 to 1,664 s each on 16 vCPUs (AMD EPYC, Intel Xeon).", "r²SCAN relaxation of the stack in our DFT code, 10 runs (382 atoms): 345 to 812 s each on 16 vCPUs (AMD EPYC, Intel Xeon).", "melt, quench and vibrations of the glass with PET-MAD, on its energy's gradient, 6 runs (108 atoms): 1,767 to 1,915 s each on 4 vCPUs (Intel Xeon).", "r²SCAN relaxation of the glass in our DFT code, 6 runs (108 atoms): 91 to 303 s each on 16 vCPUs (AMD EPYC, Intel Xeon).", "levels of the glass in our DFT code, once with HSE06 and twice with dielectric-dependent PBE0, 6 runs (108 atoms): 228 to 357 s each on 16 vCPUs (AMD EPYC)."]}